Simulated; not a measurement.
{"step": "Ir(hfac)(CO)2* → Ir(hfac)(CO)* + CO*", "covered_by": "H*, 10 in the cell, or 5.5 a nm²", "abbreviations": {"hfac": "hexafluoroacetylacetonate, C5HO2F6"}, "face": "Ir(211)", "about": "Part of a network of reactions for the thermal atomic layer deposition of Ir on itself. The slab was cut from the crystal at rev-vdW-DF2's lattice (a = 3.859 Å), and is 8.5 Å thick, with its lowest 50% of atoms held. It has (111) terraces three atoms wide, between (100) steps. In rev-vdW-DF2's tests of this slab with Cl, CO and an adatom, a finer k-mesh than the energies' moved an energy of adsorption by up to 0.008 eV (0.4%), a wider cell (where the site was the same) by 0.009 eV (0.5%), and more held layers by 0.02 eV (1.2%), where the percentages are of those energies' mean size.", "method": "Plane-wave PAW DFT in our DFT code. rev-vdW-DF2 made the structures and vibrations, from starts that learned potentials proposed, and r²SCAN+rVV10, optB88-vdW and RPBE are single points on those structures. optB88-vdW is close kin to rev-vdW-DF2, so their agreement shows little. RPBE has no dispersion, so it binds large fragments too weakly, to the slab and to each other. A star marks what is adsorbed. Energies are electronic, with no zero-point energy unless they say so. PET-MAD ran with D3 dispersion. The slab is Ir120, with its lowest 60 atoms held, in a cell of 1.82 nm² by 25 Å, with a dipole correction. Its k-mesh is 2×2 shifted for structures and 2×2 shifted for energies, which are extrapolated from a Gaussian smearing of 0.2 eV. Each energy had a search for lower electronic states. rev-vdW-DF2's also tested for a magnet, and the other methods have spin only where it found one. In a bond or a structure the slab's atoms are marked (s) and the layer's (l), and z is from the slab's highest atom under the layer alone. Atoms count as bonded within 1.22 times the sum of their covalent radii plus 0.1 Å, and hollows of different stacking aren't told apart. Wavenumbers are with the slab held still, so by the reduced mass the stretch of a bond to one of its atoms is too low, by up to about half where that atom is much the lighter. The layer is held still too, so the stretch of a heavy atom's bond to one of its light atoms can be several times too low. The layer's copies are spectators, and whatever the equation names is added to them. Every structure has that same count, which stay whole on the slab but are arranged anew, and its energy is taken against the layer alone, as its own search arranged it, which needn't be the lowest way. What is added can squeeze the spectators into the rest of a small cell, which can cost more than on a wide face at this coverage. Only a metal atom that is added, bare or in a complex, may bond to spectators, and not if one of its ligands is their like. Any other bond to one counts as another species, and so as another step. Whether such a layer would form, or last at a process's temperature, isn't tested here. Each reactant and product is at its lowest found, in a cell of its own with the whole layer. But Ir(hfac)(CO)2* was sought by landing the free molecule, so a lower form may lie behind a barrier. A path may pass through such a form, and the values still count from the given one.", "the_layer_alone_in_rev-vdW-DF2": {"copies_by_their_bonds": {"H to 2 Ir": 10}}, "search": "The learned potential PET-MAD began 18 scans and 40 guesses with the bonds half made, tried tops in 64 further arrangements of the spectators, and refined the lowest. DFT tried 3 of its lowest paths, and a lower one may exist. Moves between sites, of the spectators too, are taken to be faster than the step.", "known_errors": ["Against 15 barriers of small molecules on Ru, Rh, Ir and NiAl, derived from measurements (three are those of functionals that match molecular beams, one of them RPBE), the mean absolute error was 0.41 eV (46% of the mean size) in rev-vdW-DF2, 0.50 (55%) in r²SCAN+rVV10, 0.35 (39%) in optB88-vdW and 0.16 (18%) in RPBE. On average rev-vdW-DF2 put the 7 from the gas 0.56 eV (77%) too low, the 5 splittings on the surface 0.29 eV (31%) too low and the 3 recombinations 0.28 eV (22%) too high. In rev-vdW-DF2, 29 differences between them of over 0.2 eV (0.87 on average) were 58% off, and 86% had the right sign. So rev-vdW-DF2 missed our pass mark (0.2 eV and 25%, with differences under 50% off and 85% right in sign). RPBE met it. Trends between faces are barely tested. No measured case had a halogen, a precursor or a large ligand, or was on Mo or a silicide.", "In all 26 whole reactions that were checked against tabulated enthalpies (of metal halides, carbonyls and RuO₄), all four methods put the way from the gaseous precursor to the film too far uphill, by a mean 1.6 to 1.9 eV a molecule (47% to 57% of the mean size). Their spread doesn't show this error, and how it's shared among the steps is unknown.", "That check is of clean faces. Among spectators only two values were checked, water's binding among O on Ru and CO's barrier to burning among O on Rh (with 0.44 of a layer, against the measured 0.5), and the mean absolute error was 0.18 eV (20% of the mean size) in rev-vdW-DF2, 0.33 (37%) in r²SCAN+rVV10, 0.18 (21%) in optB88-vdW and 0.27 (30%) in RPBE. These are too few for a pass.", "A lower arrangement may exist. A fragment that is no step's reactant has seldom had such a start.", "Of 161 random states and tops on covered faces, a search twice as long from another seed found one lower by over 0.1 eV for 29 (18%), by 1.12 eV at most, and only a higher one for 25. It found one for 1 of the 2 that had none.", "In 14 random cases with no spin in the narrower cells, VASP's r²SCAN+rVV10 gave the saddles' heights over their two ends within 0.008 eV of this program's on average (1.0% of their mean size), and 0.04 eV at worst."], "outcome": "The top is a saddle that was converged on DFT's forces, with a negative curvature along its mode. DFT relaxations from its two sides gave the structures before and after it. Those could stop at 0.05 eV/Å, so either may be a shelf and no true minimum.", "top_above_the_reactants_eV": {"covered": {"rev-vdW-DF2": 0.04, "r²SCAN+rVV10": 0.03, "optB88-vdW": 0.03, "RPBE": 0.02, "range": "0.02 eV, of values near zero (0.01 eV without RPBE)"}, "clean": {"rev-vdW-DF2": 0.02, "r²SCAN+rVV10": 0.01, "optB88-vdW": 0.01, "RPBE": 0.0}}, "top_above_the_free_molecule_eV": {"covered": {"rev-vdW-DF2": -2.86, "r²SCAN+rVV10": -3.69, "optB88-vdW": -2.77, "RPBE": -0.18, "range": "3.51 eV, 148% of their mean size (0.92 eV without RPBE)", "signs": "agree"}, "clean": {"rev-vdW-DF2": -4.18, "r²SCAN+rVV10": -5.0, "optB88-vdW": -4.11, "RPBE": -1.64}}, "rise_of_the_top_from_the_clean_face_eV": {"rev-vdW-DF2": 1.33, "r²SCAN+rVV10": 1.31, "optB88-vdW": 1.34, "RPBE": 1.46, "range": "0.15 eV, 11% of their mean size (0.03 eV without RPBE)", "signs": "agree"}, "entrance": "PET-MAD pressed the molecule through the layer onto the slab and lifted it off in several ways, and DFT relaxed only the highest point of the lowest one or two, with the height of its centre held and springs that keep its bonds from stretching far, which can raise it. A point whose layer then moved by over 0.8 Å is passed over, so the easiest way in may be lower. It lay 3.4 Å from the slab, and at -0.43 eV against the free molecule in rev-vdW-DF2. So no clear barrier over the gas was seen, but the potential may hide one further in.", "rates": {"about": "By transition-state theory, at kT/h over the highest in free energy of the top and the two sides, with no tunnelling, diffusion or count of equivalent paths. Where two fragments meet, a constant is per site, and is to be multiplied by both coverages. The adsorbate's atoms vibrate harmonically on a rigid slab, with imaginary modes and those under 50 cm⁻¹ raised to that, which understates the entropy of what is loosely bound. They leave out the layer's own vibrations and the entropy of its arrangements. The products apart have no energy here, so no rise to them is counted.", "°C": [200, 300, 400], "forward": {"rev-vdW-DF2_zero_point_change_to_the_top_eV": -0.01, "rev-vdW-DF2_prefactor_over_the_top_at_300_°C_per_s": "4.6e+12", "log10_rate_constant_per_s": {"rev-vdW-DF2": [12.4, 12.5, 12.5], "r²SCAN+rVV10": [12.4, 12.5, 12.5], "optB88-vdW": [12.5, 12.5, 12.6], "RPBE": [12.5, 12.6, 12.6], "range": [0.1, 0.1, 0.1], "range_without_RPBE": [0.1, 0.0, 0.1]}}, "from_the_gas": {"about": "Of an ideal gas that is trapped at every collision, and then either leaves or takes this step, on 15 sites a nm². It assumes a free way to where the path begins, which may be a ready hole in the layer, so the real chance may be orders of magnitude lower.", "collisions_per_site_and_s_at_10_Pa": [3800.0, 3400.0, 3200.0], "log10_chance_per_collision_if_the_way_in_is_free": {"rev-vdW-DF2": [0.0, 0.0, 0.0], "r²SCAN+rVV10": [0.0, 0.0, 0.0], "optB88-vdW": [0.0, 0.0, 0.0], "RPBE": [-4.0, -4.3, -4.5], "range": [4.0, 4.3, 4.5], "range_without_RPBE": [0.0, 0.0, 0.0]}}}, "in_rev-vdW-DF2": {"apart": {"Ir(hfac)(CO)2*": "Ir to 5 Ir; C to 1 Ir (×3); O to 1 Ir"}, "along_the_path": {"before": {"eV_against_the_top_on_the_structures_mesh": -0.04, "parting_Ir1–C2_Å": 2.09, "bonded": "Ir to 5 Ir; C to 1 Ir (×3); O to 1 Ir"}, "top": {"eV_against_the_top_on_the_structures_mesh": 0.0, "parting_Ir1–C2_Å": 2.35, "bonded": "Ir to 5 Ir; C to 1 Ir (×3); O to 1 Ir"}, "after": {"eV_against_the_top_on_the_structures_mesh": -0.42, "parting_Ir1–C2_Å": 3.44, "bonded": "Ir to 5 Ir; C to 1 Ir (×3); O to 1 Ir"}}, "at_the_top": {"bonds_to_the_slab_Å": {"Ir1–Ir(s)": [2.65, 2.65, 2.73, 2.74, 2.77], "C2–Ir(s)": [1.94], "O6–Ir(s)": [2.05], "C7–Ir(s)": [2.17], "C8–Ir(s)": [2.17]}, "own_bonds_Å": {"Ir1–C2": 2.35, "C2–O3": 1.17, "Ir1–C4": 1.87, "C4–O5": 1.15, "O6–C7": 1.34, "C7–C8": 1.47, "C8–C10": 1.46, "Ir1–O11": 2.24, "C10–O11": 1.24, "C10–C12": 1.56, "C12–F13": 1.34, "C12–F14": 1.36, "C12–F15": 1.36, "C7–C16": 1.53, "C16–F17": 1.35, "C16–F18": 1.35, "C16–F19": 1.35}, "bader_charge_e": -0.65, "bader_charges_e": {"Ir1": 0.42, "C2": 0.89, "O3": -1.05, "C4": 0.97, "O5": -1.08, "O6": -0.98, "C7": 0.59, "C8": -0.11, "C10": 0.93, "O11": -1.08, "C12": 1.77, "F13": -0.63, "F14": -0.63, "F15": -0.61, "C16": 1.76, "F17": -0.63, "F18": -0.61, "F19": -0.64}, "work_function_eV": {"the_layer_alone": 5.71, "with_it": 5.89}, "wavenumbers_cm-1": "152i 39 45 50 53 55 65 67 80 92 102 110 112 125 143 156 190 213 228 247 252 294 329 380 401 411 433 441 453 468 473 484 494 506 545 566 620 672 698 722 780 821 894 997 1064 1067 1083 1104 1131 1187 1218 1238 1381 1550 1900 1997 3067", "to_the_nearest_spectators_Å": ["C2–H(l) 2.33", "F14–H(l) 3.05", "F17–H(l) 3.10"], "structure_Å": "Ir1 0.00 0.00 0.84; C2 -2.05 0.36 1.92; O3 -2.25 0.21 3.06; C4 0.67 1.25 2.06; O5 1.06 2.02 2.83; O6 -2.35 -2.38 1.90; C7 -1.94 -3.65 1.99; C8 -0.52 -3.99 2.01; H9 -0.27 -4.97 2.44; C10 0.54 -3.01 2.22; O11 0.57 -1.78 2.07; C12 1.80 -3.61 2.91; F13 2.85 -2.78 2.84; F14 2.15 -4.80 2.37; F15 1.52 -3.83 4.22; C16 -2.89 -4.50 2.85; F17 -4.16 -4.45 2.37; F18 -2.91 -4.02 4.11; F19 -2.51 -5.80 2.91; Ir(s) 0.30 -1.30 -1.45; Ir(s) -0.22 1.41 -1.39; Ir(s) 2.19 0.49 -0.72; Ir(s) -1.94 -1.74 0.00; Ir(s) -2.49 0.97 0.14; Ir(s) -1.35 -4.39 0.04; H(l) -2.37 2.52 1.10; H(l) 0.83 -6.59 0.27; H(l) -6.21 -5.40 0.26"}}, "doubts": ["Some of these results are doubtful; see the notes after them."], "notes_on_the_results": {"doubts": ["In rev-vdW-DF2 1 of 4 starts of Ir(hfac)(CO)2* on the clean face didn't stay as they were. The lowest of those became Ir(hfac)(CO)* + CO*, 0.40 eV below the given state, which may be short-lived."]}, "run_times": ["a search for a fragment's layers with the learned potential PET-MAD (163 atoms): 3,599 s on 16 vCPUs (AMD EPYC).", "anneals by molecular dynamics, and relaxations with a learned potential, and not DFT (130 atoms): 64 s on one shared H100.", "relaxations with a learned potential, and not DFT (130 atoms): 1 s on one shared H100.", "rev-vdW-DF2 relaxation of a slab in our DFT code, 4 runs (130 atoms): 131 to 173 s each on 16 vCPUs (AMD EPYC).", "rev-vdW-DF2 single point on a slab in our DFT code, with a search for lower electronic states, 4 runs (130 to 149 atoms): 121 to 1,303 s each on 16 vCPUs (AMD EPYC, Intel Xeon).", "a search for a fragment's poses with the learned potential PET-MAD (139 atoms): 3,022 s on 16 vCPUs (AMD EPYC).", "a search for a step's saddles with the learned potential PET-MAD, 2 runs (139 to 149 atoms): 1,500 to 2,301 s each on 16 vCPUs (AMD EPYC).", "a search for a fragment's poses among spectators with the learned potential PET-MAD (149 atoms): 2,252 s on 16 vCPUs (AMD EPYC).", "rev-vdW-DF2 search for a saddle and its ends in our DFT code, with the learned potential PET-MAD choosing the steps (149 atoms): 3,156 s on 16 vCPUs (AMD EPYC).", "r²SCAN+rVV10 single point on a slab in our DFT code, with a search for lower electronic states, 2 runs (130 to 149 atoms): 334 to 549 s each on 16 vCPUs (AMD EPYC, Intel Xeon).", "optB88-vdW single point on a slab in our DFT code, with a search for lower electronic states, 2 runs (130 to 149 atoms): 103 to 171 s each on 16 vCPUs (AMD EPYC, Intel Xeon).", "RPBE single point on a slab in our DFT code, with a search for lower electronic states, 2 runs (130 to 149 atoms): 70 to 89 s each on 16 vCPUs (AMD EPYC).", "rev-vdW-DF2 force constants of an adsorbate by finite differences in our DFT code, 4 runs (149 atoms): 1,234 to 1,960 s each on 16 vCPUs (AMD EPYC)."]}